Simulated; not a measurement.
{"material": "Nb₃Ge on In₂AsP(001)", "family": "metallic compounds on III–V and II–VI semiconductors", "design": {"semiconductor": "In2AsP", "face": "(001)", "contact": "Nb3Ge"}, "name": "Nb₃Ge on In₂AsP(001)", "semiconductor": "In2AsP", "semiconductor_face": "(001)", "contact": "Nb3Ge", "contact_structure": "A15", "contact_space_group": "Pm-3n", "spin": "none, so any magnetic order is left out", "terminating_element": null, "segregated_element": null, "method": "Periodic cells of alternating semiconductor and contact, each with two interfaces and its own orientation of the contact, which takes the strain. The learned potential PET-MAD chose each cell's endings and arrangement. Our DFT code then relaxed all but the semiconductor's middle in r²SCAN (PAW, 480 eV). A barrier joins r²SCAN's Fermi level to the bulk's HSE06 band edges through the electrostatic potential in that middle, with spin–orbit coupling in the valence edge. It and the interface energy are means of the cell's two interfaces. The interface energy is against the bulk semiconductor and the strained contact, whose strain energy is the learned potential's, at the chemical potentials given, which are in the middle of any range that is left free, and against the pure element for any added atoms. That with no reservoir has each cell at the potentials that favour it least, of those that the two crystals allow with the difference between the two mixed elements held as given. A relaxation has settled once its forces are under 0.12 eV/Å and the next step promises under 0.03 eV, or once they are under 0.35 eV/Å and two steps have gained under 0.03 eV.", "check_against_measurements": {"summary": "This method failed its comparison with measurements on such contacts. Against 47 published barriers of cleanly laid contacts on III–V crystals, nearly all pure metals and two on an antimony-covered face, it was 0.30 eV off (root mean square), and 0.19 eV too low on average. The difference between two contacts on one crystal was 0.22 eV off, which is worse than the 0.17 eV of predicting none, though the difference between two semiconductors under one metal did beat that. These compounds, the ordered alloys and interface energies are unchecked. So these values are this method's, and aren't known to be a real contact's.", "properties": {}}, "notes": ["arsenic's chemical potential is against its layers as r²SCAN relaxed them, which lie much further apart than in grey arsenic", "every interface is clean and at 0 K; the search lets the outer 3 to 4 Å of each crystal mix, which for a reactive metal can take up most or all of the contact, as that may be only 11 Å thick", "the search is short and can miss the lowest arrangement, and the barriers have no image lowering or band bending", "the k-mesh is shifted to leave out the zone's centre, so states at a band's very edge aren't sampled; a negative barrier means that the Fermi level lies in the band, and its size is rough", "VASP supplied the band edges' small steps from the k-mesh to the true extrema, and the spin–orbit shift", "the two mixed elements' chemical potentials differ as the energies of formation of InAs and InP do, or as nearly as the contact allows", "In₂AsP is an ordered crystal, which stands for the alloy with equal parts"], "caution": "Some of these results are doubtful; see the notes after them.", "electron_barrier_eV": 0.1, "hole_barrier_eV": 0.65, "hse06_band_gap_eV": 0.75, "interface_energy_J_per_m2": -0.06, "interface_energy_with_no_reservoir_J_per_m2": 0.45, "values_are": "means over the cells", "cells_without_a_result": 0, "barrier_standard_error_eV": 0.22, "barrier_standard_error_is": "from the difference between a cell's two interfaces", "chemical_potentials_against_the_elements_eV": {"In": -0.37, "As": -0.39, "P": -0.37, "Nb": -0.22, "Ge": -0.67}, "cells": [{"contact_face": "(110)", "contact_strains_percent": [1.1, -4.7], "area_angstrom2": 108.3, "formula": "As30Ge18In54Nb72P32", "electron_barrier_eV": 0.1, "hole_barrier_eV": 0.65, "interface_energy_J_per_m2": -0.06, "rough_electron_barriers_at_the_semiconductors_upper_and_lower_faces_from_the_field_in_its_middle_eV": [-0.12, 0.33], "k_mesh": [4, 2, 1], "largest_force_eV_per_angstrom": 0.069, "relaxation_settled": true, "thickest_mixed_layer_angstrom": 0.0, "contact_atoms": 90, "contact_atoms_over_3.6_angstrom_from_the_semiconductors": 54, "structure_from_the_learned_potential": {"lattice_angstrom": [[0.0, 8.496, 0.0], [-12.742, 0.0, 0.0], [4.249, 2.863, 42.543]], "species": ["Ge", "Ge", "Ge", "Ge", "Ge", "Ge", "Nb", "Nb", "Nb", "Nb", "Nb", "Nb", "Nb", "Nb", "Nb", "Nb", "Nb", "Nb", "Nb", "Nb", "Nb", "Nb", "Nb", "Nb", "P", "P", "P", "P", "P", "P", "P", "P", "In", "In", "In", "In", "In", "In", "As", "As", "As", "As", "As", "As", "In", "In", "In", "In", "In", "In", "P", "P", "P", "P", "P", "P", "In", "In", "In", "In", "In", "In", "As", "As", "As", "As", "As", "As", "In", "In", "In", "In", "In", "In", "P", "P", "P", "P", "P", "P", "In", "In", "In", "In", "In", "In", "As", "As", "As", "As", "As", "As", "In", "In", "In", "In", "In", "In", "P", "P", "P", "P", "P", "P", "In", "In", "In", "In", "In", "In", "As", "As", "As", "As", "As", "As", "In", "In", "In", "In", "In", "In", "P", "P", "P", "P", "P", "P", "In", "In", "In", "In", "In", "In", "As", "As", "As", "As", "As", "As", "Nb", "Nb", "Nb", "Nb", "Nb", "Nb", "Nb", "Nb", "Nb", "Nb", "Nb", "Nb", "Nb", "Nb", "Nb", "Nb", "Nb", "Nb", "Ge", "Ge", "Ge", "Ge", "Ge", "Ge", "Nb", "Nb", "Nb", "Nb", "Nb", "Nb", "Nb", "Nb", "Nb", "Nb", "Nb", "Nb", "Nb", "Nb", "Nb", "Nb", "Nb", "Nb", "Ge", "Ge", "Ge", "Ge", "Ge", "Ge", "Nb", "Nb", "Nb", "Nb", "Nb", "Nb", "Nb", "Nb", "Nb", "Nb", "Nb", "Nb", "Nb", "Nb", "Nb", "Nb", "Nb", "Nb"], "cartesian_positions_angstrom": [[-4.222, 8.486, -17.73], [-4.25, 4.266, -17.729], [-0.013, 7.129, -17.664], [-8.46, 5.625, -17.656], [-8.507, 1.45, -17.623], [-12.712, 2.809, -17.63], [-10.014, 7.708, -16.854], [-11.202, 5.048, -16.853], [-5.795, 2.058, -16.856], [-2.678, 2.2, -16.857], [-1.53, 4.909, -16.835], [-6.944, 7.847, -16.828], [-4.237, 6.379, -15.868], [-2.124, 7.809, -15.829], [-6.348, 4.949, -15.825], [-10.61, 2.134, -15.693], [0.007, 0.716, -15.609], [-8.482, 3.545, -15.602], [-4.7, 0.641, -14.833], [-3.774, 3.619, -14.834], [-8.028, 0.754, -14.771], [-0.451, 3.506, -14.771], [-8.831, 6.357, -14.675], [-12.386, 6.402, -14.677], [-10.681, 4.544, -14.549], [-10.543, 8.211, -14.552], [-2.15, 5.591, -14.473], [-6.207, 2.716, -14.473], [-6.324, 7.164, -14.469], [-2.267, 1.54, -14.475], [-11.81, 2.027, -13.296], [-9.426, 2.225, -13.297], [-12.703, 8.088, -12.208], [-8.532, 4.657, -12.215], [-4.184, 4.076, -12.068], [-4.316, 0.185, -12.064], [-8.58, 7.97, -12.009], [-12.658, 4.778, -12.012], [-2.105, 8.502, -10.608], [-6.39, 4.25, -10.609], [-2.068, 4.29, -10.482], [-6.429, 8.461, -10.479], [-10.558, 4.322, -10.483], [-10.676, 8.434, -10.48], [-10.619, 6.378, -8.893], [-10.618, 2.131, -9.001], [-6.365, 6.332, -8.95], [-6.397, 2.141, -8.975], [-2.13, 6.42, -8.952], [-2.098, 2.117, -8.975], [-8.495, 6.372, -7.501], [-8.495, 2.124, -7.501], [-4.247, 6.372, -7.501], [-4.247, 2.124, -7.501], [0.0, 6.372, -7.501], [0.0, 2.124, -7.501], [-8.495, 8.496, -6.048], [-8.495, 4.248, -6.048], [-4.247, 8.496, -6.048], [-4.247, 4.248, -6.048], [0.0, 0.0, -6.048], [0.0, 4.248, -6.048], [-10.618, 8.496, -4.501], [-10.618, 4.248, -4.501], [-6.371, 8.496, -4.501], [-6.371, 4.248, -4.501], [-2.124, 8.496, -4.501], [-2.124, 4.248, -4.501], [-10.618, 6.372, -2.952], [-10.618, 2.124, -2.952], [-6.371, 6.372, -2.952], [-6.371, 2.124, -2.952], [-2.124, 6.372, -2.952], [-2.124, 2.124, -2.952], [-8.495, 6.372, -1.5], [-8.495, 2.124, -1.5], [-4.247, 6.372, -1.5], [-4.247, 2.124, -1.5], [0.0, 6.372, -1.5], [0.0, 2.124, -1.5], [-8.495, 8.496, -0.047], [-8.495, 4.248, -0.047], [-4.247, 8.496, -0.047], [-4.247, 4.248, -0.047], [0.0, 0.0, -0.047], [0.0, 4.248, -0.047], [-10.618, 8.496, 1.5], [-10.618, 4.248, 1.5], [-6.371, 8.496, 1.5], [-6.371, 4.248, 1.5], [-2.124, 8.496, 1.5], [-2.124, 4.248, 1.5], [-10.618, 6.372, 3.048], [-10.618, 2.124, 3.048], [-6.371, 6.372, 3.048], [-6.371, 2.124, 3.048], [-2.124, 6.372, 3.048], [-2.124, 2.124, 3.048], [-8.495, 6.372, 4.501], [-8.495, 2.124, 4.501], [-4.247, 6.372, 4.501], [-4.247, 2.124, 4.501], [0.0, 6.372, 4.501], [0.0, 2.124, 4.501], [-8.495, 8.496, 5.954], [-8.495, 4.248, 5.954], [-4.247, 8.496, 5.954], [-4.247, 4.248, 5.954], [0.0, 0.0, 5.954], [0.0, 4.248, 5.954], [-10.618, 8.496, 7.501], [-10.618, 4.248, 7.501], [-6.371, 8.496, 7.501], [-6.371, 4.248, 7.501], [-2.124, 8.496, 7.501], [-2.124, 4.248, 7.501], [-10.623, 6.371, 9.052], [-10.628, 2.124, 9.08], [-6.42, 6.387, 9.014], [-6.387, 2.115, 9.041], [-2.087, 6.357, 9.01], [-2.114, 2.135, 9.037], [-4.252, 6.366, 10.343], [-4.25, 2.122, 10.485], [-12.736, 6.286, 10.544], [-8.511, 6.439, 10.557], [-12.756, 2.216, 10.587], [-8.492, 2.014, 10.594], [-0.242, 0.01, 11.858], [-8.282, 4.219, 11.874], [-4.124, 8.446, 11.889], [-4.338, 4.289, 11.898], [-0.187, 4.33, 12.275], [-8.331, 8.41, 12.293], [-10.756, 0.064, 13.929], [-10.502, 4.292, 13.932], [-6.223, 7.026, 14.004], [-2.247, 5.802, 14.013], [-6.33, 2.874, 14.067], [-2.149, 1.458, 14.077], [-8.909, 2.07, 14.465], [-12.326, 2.279, 14.474], [-7.985, 5.07, 14.594], [-0.512, 7.766, 14.601], [-4.686, 4.884, 14.645], [-3.791, 7.943, 14.649], [-8.481, 7.84, 15.433], [-12.751, 4.998, 15.471], [-10.614, 6.42, 15.598], [-6.352, 0.727, 15.671], [-2.13, 3.604, 15.677], [-4.245, 2.166, 15.703], [-10.041, 3.505, 16.43], [-11.181, 0.83, 16.441], [-6.95, 3.631, 16.537], [-1.539, 0.706, 16.549], [-5.818, 6.361, 16.571], [-2.672, 6.468, 16.577], [-8.497, 1.435, 17.404], [-12.729, 2.896, 17.41], [-8.519, 5.722, 17.415], [-12.709, 7.109, 17.419], [-4.243, 4.292, 17.494], [-4.248, 0.037, 17.499], [-10.094, 7.832, 18.315], [-5.863, 2.154, 18.366], [-1.573, 4.993, 18.345], [-6.913, 7.833, 18.347], [-2.625, 2.177, 18.371], [-11.126, 4.997, 18.315], [-6.384, 4.999, 19.287], [-2.1, 7.825, 19.283], [-10.609, 2.166, 19.237], [-4.241, 6.411, 19.33], [-12.721, 0.755, 19.283], [-8.494, 3.574, 19.288], [-7.974, 0.745, 20.202], [-3.729, 3.576, 20.226], [-12.208, 6.41, 20.18], [-9.005, 6.414, 20.183], [-4.754, 0.75, 20.226], [-0.501, 3.584, 20.199], [-6.361, 7.113, 21.144], [-2.106, 1.451, 21.14], [-10.604, 4.284, 21.118], [-6.376, 2.88, 21.147], [-2.116, 5.706, 21.141], [-10.611, 0.04, 21.116], [-7.975, 4.997, 22.094], [-3.722, 7.828, 22.094], [-12.21, 2.163, 22.064], [-4.758, 4.992, 22.106], [-0.497, 7.825, 22.067], [-9.003, 2.161, 22.079], [-4.241, 2.165, 22.978], [-12.725, 4.993, 22.949], [-8.48, 7.824, 22.965], [-2.117, 3.577, 22.987], [-10.595, 6.411, 22.976], [-6.359, 0.744, 22.981], [-5.821, 6.377, 23.97], [-1.594, 0.723, 23.924], [-10.052, 3.57, 23.943], [-6.9, 3.609, 23.967], [-2.665, 6.415, 23.951], [-11.123, 0.765, 23.918]]}, "structure_relaxed_in_r2scan": {"lattice_angstrom": [[0.0, 8.496, 0.0], [-12.742, 0.0, 0.0], [4.253, 2.862, 42.618]], "species": ["Ge", "Ge", "Ge", "Ge", "Ge", "Ge", "Nb", "Nb", "Nb", "Nb", "Nb", "Nb", "Nb", "Nb", "Nb", "Nb", "Nb", "Nb", "Nb", "Nb", "Nb", "Nb", "Nb", "Nb", "P", "P", "P", "P", "P", "P", "P", "P", "In", "In", "In", "In", "In", "In", "As", "As", "As", "As", "As", "As", "In", "In", "In", "In", "In", "In", "P", "P", "P", "P", "P", "P", "In", "In", "In", "In", "In", "In", "As", "As", "As", "As", "As", "As", "In", "In", "In", "In", "In", "In", "P", "P", "P", "P", "P", "P", "In", "In", "In", "In", "In", "In", "As", "As", "As", "As", "As", "As", "In", "In", "In", "In", "In", "In", "P", "P", "P", "P", "P", "P", "In", "In", "In", "In", "In", "In", "As", "As", "As", "As", "As", "As", "In", "In", "In", "In", "In", "In", "P", "P", "P", "P", "P", "P", "In", "In", "In", "In", "In", "In", "As", "As", "As", "As", "As", "As", "Nb", "Nb", "Nb", "Nb", "Nb", "Nb", "Nb", "Nb", "Nb", "Nb", "Nb", "Nb", "Nb", "Nb", "Nb", "Nb", "Nb", "Nb", "Ge", "Ge", "Ge", "Ge", "Ge", "Ge", "Nb", "Nb", "Nb", "Nb", "Nb", "Nb", "Nb", "Nb", "Nb", "Nb", "Nb", "Nb", "Nb", "Nb", "Nb", "Nb", "Nb", "Nb", "Ge", "Ge", "Ge", "Ge", "Ge", "Ge", "Nb", "Nb", "Nb", "Nb", "Nb", "Nb", "Nb", "Nb", "Nb", "Nb", "Nb", "Nb", "Nb", "Nb", "Nb", "Nb", "Nb", "Nb"], "cartesian_positions_angstrom": [[-4.218, 8.496, -17.81], [-4.27, 4.255, -17.807], [-0.025, 7.1, -17.758], [-8.466, 5.652, -17.749], [-8.532, 1.44, -17.679], [-12.703, 2.813, -17.684], [-10.033, 7.701, -16.836], [-11.201, 5.049, -16.84], [-5.816, 2.025, -16.903], [-2.673, 2.23, -16.902], [-1.559, 4.89, -16.881], [-6.932, 7.861, -16.877], [-4.245, 6.376, -15.906], [-2.142, 7.807, -15.887], [-6.349, 4.943, -15.88], [-10.617, 2.127, -15.429], [-0.038, 0.699, -15.694], [-8.455, 3.554, -15.693], [-4.698, 0.613, -14.811], [-3.793, 3.64, -14.817], [-7.925, 0.767, -14.835], [-0.567, 3.49, -14.838], [-8.807, 6.347, -14.609], [-12.429, 6.404, -14.609], [-10.657, 4.564, -14.557], [-10.581, 8.185, -14.555], [-2.15, 5.603, -14.548], [-6.154, 2.734, -14.562], [-6.342, 7.148, -14.546], [-2.336, 1.518, -14.562], [-12.198, 1.948, -13.336], [-9.039, 2.305, -13.333], [-12.75, 8.058, -12.161], [-8.487, 4.691, -12.161], [-4.175, 4.07, -12.051], [-4.319, 0.178, -12.047], [-8.586, 8.034, -12.054], [-12.652, 4.713, -12.054], [-2.128, 8.487, -10.567], [-6.366, 4.257, -10.569], [-2.046, 4.282, -10.489], [-6.45, 8.462, -10.488], [-10.56, 4.293, -10.502], [-10.677, 8.454, -10.501], [-10.618, 6.373, -8.924], [-10.618, 2.126, -8.999], [-6.362, 6.345, -8.947], [-6.396, 2.127, -8.975], [-2.133, 6.397, -8.947], [-2.098, 2.122, -8.974], [-8.495, 6.372, -7.501], [-8.495, 2.124, -7.501], [-4.247, 6.372, -7.501], [-4.247, 2.124, -7.501], [0.0, 6.372, -7.501], [0.0, 2.124, -7.501], [-8.495, 8.496, -6.048], [-8.495, 4.248, -6.048], [-4.247, 8.496, -6.048], [-4.247, 4.248, -6.048], [0.0, 0.0, -6.048], [0.0, 4.248, -6.048], [-10.618, 8.496, -4.501], [-10.618, 4.248, -4.501], [-6.371, 8.496, -4.501], [-6.371, 4.248, -4.501], [-2.124, 8.496, -4.501], [-2.124, 4.248, -4.501], [-10.618, 6.372, -2.952], [-10.618, 2.124, -2.952], [-6.371, 6.372, -2.952], [-6.371, 2.124, -2.952], [-2.124, 6.372, -2.952], [-2.124, 2.124, -2.952], [-8.495, 6.372, -1.5], [-8.495, 2.124, -1.5], [-4.247, 6.372, -1.5], [-4.247, 2.124, -1.5], [0.0, 6.372, -1.5], [0.0, 2.124, -1.5], [-8.495, 8.496, -0.047], [-8.495, 4.248, -0.047], [-4.247, 8.496, -0.047], [-4.247, 4.248, -0.047], [0.0, 0.0, -0.047], [0.0, 4.248, -0.047], [-10.618, 8.496, 1.5], [-10.618, 4.248, 1.5], [-6.371, 8.496, 1.5], [-6.371, 4.248, 1.5], [-2.124, 8.496, 1.5], [-2.124, 4.248, 1.5], [-10.618, 6.372, 3.048], [-10.618, 2.124, 3.048], [-6.371, 6.372, 3.048], [-6.371, 2.124, 3.048], [-2.124, 6.372, 3.048], [-2.124, 2.124, 3.048], [-8.495, 6.372, 4.501], [-8.495, 2.124, 4.501], [-4.247, 6.372, 4.501], [-4.247, 2.124, 4.501], [0.0, 6.372, 4.501], [0.0, 2.124, 4.501], [-8.495, 8.496, 5.954], [-8.495, 4.248, 5.954], [-4.247, 8.496, 5.954], [-4.247, 4.248, 5.954], [0.0, 0.0, 5.954], [0.0, 4.248, 5.954], [-10.618, 8.496, 7.501], [-10.618, 4.248, 7.501], [-6.371, 8.496, 7.501], [-6.371, 4.248, 7.501], [-2.124, 8.496, 7.501], [-2.124, 4.248, 7.501], [-10.615, 6.371, 9.036], [-10.616, 2.124, 9.1], [-6.404, 6.39, 9.02], [-6.398, 2.113, 9.056], [-2.096, 6.353, 9.017], [-2.098, 2.136, 9.053], [-4.249, 6.375, 10.367], [-4.248, 2.13, 10.471], [-12.719, 6.239, 10.509], [-8.518, 6.504, 10.523], [-12.743, 2.182, 10.604], [-8.491, 2.06, 10.618], [-0.217, -0.062, 11.85], [-8.281, 4.305, 11.86], [-4.113, 8.472, 11.895], [-4.367, 4.282, 11.903], [-0.116, 4.327, 12.294], [-8.37, 8.416, 12.319], [-10.769, 0.066, 13.986], [-10.465, 4.25, 13.991], [-6.224, 7.003, 14.056], [-2.253, 5.801, 14.056], [-6.376, 2.873, 14.112], [-2.103, 1.434, 14.107], [-8.906, 2.015, 14.456], [-12.318, 2.295, 14.461], [-7.992, 5.078, 14.578], [-0.492, 7.73, 14.575], [-4.648, 4.83, 14.657], [-3.83, 7.976, 14.655], [-8.479, 7.824, 15.53], [-12.746, 4.99, 15.53], [-10.61, 6.404, 15.678], [-6.362, 0.734, 15.742], [-2.116, 3.579, 15.735], [-4.239, 2.155, 15.69], [-10.035, 3.473, 16.474], [-11.184, 0.835, 16.474], [-6.938, 3.654, 16.566], [-1.538, 0.664, 16.564], [-5.797, 6.325, 16.589], [-2.686, 6.484, 16.588], [-8.476, 1.443, 17.483], [-12.744, 2.872, 17.474], [-8.512, 5.704, 17.483], [-12.703, 7.106, 17.479], [-4.228, 4.282, 17.535], [-4.251, 0.035, 17.539], [-10.088, 7.821, 18.356], [-5.847, 2.158, 18.402], [-1.584, 4.983, 18.379], [-6.896, 7.834, 18.384], [-2.632, 2.162, 18.397], [-11.126, 4.982, 18.351], [-6.379, 4.994, 19.298], [-2.106, 7.812, 19.28], [-10.605, 2.16, 19.229], [-4.243, 6.41, 19.395], [-12.729, 0.739, 19.346], [-8.486, 3.574, 19.359], [-7.964, 0.731, 20.255], [-3.737, 3.573, 20.265], [-12.2, 6.396, 20.222], [-9.008, 6.408, 20.236], [-4.763, 0.747, 20.269], [-0.505, 3.577, 20.23], [-6.363, 7.107, 21.194], [-2.12, 1.453, 21.17], [-10.603, 4.278, 21.158], [-6.368, 2.873, 21.198], [-2.119, 5.699, 21.172], [-10.602, 0.031, 21.151], [-7.97, 4.978, 22.139], [-3.723, 7.817, 22.126], [-12.204, 2.144, 22.077], [-4.768, 5.005, 22.152], [-0.506, 7.831, 22.082], [-9.003, 2.166, 22.103], [-4.244, 2.161, 23.007], [-12.73, 4.99, 22.954], [-8.488, 7.819, 22.992], [-2.116, 3.58, 23.052], [-10.606, 6.401, 23.044], [-6.364, 0.74, 23.088], [-5.824, 6.392, 24.02], [-1.574, 0.728, 23.945], [-10.058, 3.563, 23.966], [-6.905, 3.584, 24.012], [-2.666, 6.415, 23.974], [-11.149, 0.756, 23.94]]}}], "notes_on_the_results": {"notes": ["in cell 1 the two interfaces together are rich in the semiconductor's anions, as the search could choose among a face's endings and add atoms; a real contact with fewer to draw on could have another barrier", "at electron barriers under 0.10 eV the Fermi level is inside r²SCAN's own conduction band, whose electrons may hold the barrier up", "a negative interface energy may mean that the two crystals gain by reacting, or may come from where a free chemical potential was put in its range. The barrier is that of the arrangements found, and another search could give a different one", "the search could add or remove atoms at the chemical potentials given, as if from a reservoir, and the interface energy includes what that gained; had the two crystals been their only source, with pure elements left over or the alloy's proportions shifted, the same cells would give 0.45 J/m², or less if those elements reacted in turn", "along (001) this ordered alloy is a stack of pure planes, and the search tried only three of each face's four endings, so which parent compound's layer meets the contact, and a surplus of up to a plane, may come from that limit or from only a slight preference"]}, "run_times": ["structure search with the learned potential PET-MAD (206 atoms): 1,333 s on 16 vCPUs (AMD EPYC).", "r²SCAN relaxation in our DFT code (206 atoms): 340 s on 60 vCPUs (AMD EPYC).", "r²SCAN single point in our DFT code (206 atoms): 457 s on 60 vCPUs (AMD EPYC)."]}